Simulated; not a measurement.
{"formula": "RuVCl6", "space_group": "P31m", "property": "band gap", "method": {"name": "HSE06, without phonons or spin–orbit coupling", "program": "dft", "known_error": "In our tests on 44 magnetic insulators of 3d metals, HSE06 missed the measured gap, mostly an edge of absorption, by 0.7 eV on average, and was usually too wide."}, "notes": ["HSE06 can hold up moments and open a false gap in a compound that is really a metal, as many with one d electron or a mixed valence are.", "An atomic sphere holds only a third to three quarters of a 4d or 5d ion's spin.", "The remaining notes are on the crystal's structure and ground state.", "r²SCAN+U+rVV10 can choose the wrong magnetic order, or give one to a crystal that really has none."], "caution": "The crystal's structure or ground state is in some doubt; see the notes after the results.", "structure": {"cell": {"a": 6.096, "c": 5.779}, "sites": [["Ru", "1a", 0, 0, 0], ["V", "1a", 0, 0, 0.4863], ["Cl", "3c", 0.3056, 0, 0.7496], ["Cl", "3c", 0.6883, 0, 0.2403]], "relaxed_in": "r²SCAN+U+rVV10 (U = 1 eV on V)", "starting_structure": "a guess, made by putting other elements into another crystal's structure, and relaxing or resizing it with learned potentials"}, "values": {"band_gap_eV": 1.59, "gap_type": "direct", "valence_top_at": "M", "conduction_bottom_at": "M", "least_direct_gap_eV": 1.59, "sizes_of_the_largest_moments_within_atomic_spheres_μB": {"V": 1.77, "Ru": 0.77}}, "ground_state": {"method": "r²SCAN+U+rVV10", "program": "dft", "energy_above_hull_meV_per_atom": 13, "band_gap_eV": 0.14, "magnetic_order": "ferrimagnetic", "kind_of_order_is_decided_in_this_method": false}, "notes_on_the_results": {"notes": ["Both edges belong to the majority spin.", "The conduction bands are as low at L, to within 0.01 eV.", "The remaining notes are on the crystal's structure and ground state.", "The magnetic order is undecided, since the lowest states are too close to rank with confidence.", "The gap depends on the order: in r²SCAN+U+rVV10 and on the same k-points, another state, with opposed spins and no net moment, has a gap that is 0.19 eV wider.", "In its magnetic order, a distortion strains the crystal by up to 0.4% and shifts atoms by up to 0.03 Å, which is averaged out in the structure that is given.", "The ground state leaves out spin–orbit coupling, which is strong on Ru, and can change or remove the moments, and with them the order and any gap."]}, "run_times": {"this_property": ["HSE06 single point with band energies, 2 runs (8 atoms, 36 k-points, spin-polarised): 27 s (bands at 5 k-points) and 36 s (bands at 6 k-points) on 16 vCPUs (AMD EPYC)."]}}